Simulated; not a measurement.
{"formula": "Ti3RhC", "space_group": "Cmcm", "property": "relaxed structure and formation energy", "method": {"name": "r²SCAN", "program": "dft", "known_error": "On alloys and other crystals with few anions or none in our tests, it missed measured formation enthalpies by 0.05 eV per atom and volumes by 1.5% on average. Its competing phases and elements may have used any of our builds. Put on one zero, their energies agreed within 0.13 meV per atom in nine of ten, but about one magnetic run in fifty ended in another state."}, "notes": ["A learned potential took the relaxation's first steps, and DFT finished it. No distortion of lower symmetry was looked for, except any that an order of spins or orbitals brings, so the crystal may be unstable against one.", "The hull is built from a list of measured and predicted phases of these elements, in the same method. Most of those were relaxed by a learned potential and then loosely by DFT, which in a few left the potential's cell as it was.", "In our tests the cohesive energies of 22 transition metals missed by 0.4 eV per atom on average, and a compound carries its elements' errors in proportion.", "The states at the Fermi level are averaged over about 0.1 eV.", "A label such as Ti1 counts that element's sites, in the structure's order.", "The formation energy is relative to ω-Ti (lower in r²SCAN than its usual form), fcc Rh and graphite.", "Our list of phases has no other structure of this formula, so none was compared."], "structure": {"cell": {"a": 3.026, "b": 11.123, "c": 8.192}, "sites": [["Ti", "4c", 0, 0.0499, 0.25], ["Ti", "8f", 0, 0.374, 0.0536], ["Rh", "4c", 0, 0.7449, 0.25], ["C", "4a", 0, 0, 0]], "relaxed_in": "r²SCAN", "before_relaxation": {"source": "a calculated one from the Alexandria database", "space_group": "Cmcm", "cell": {"a": 3.034, "b": 11.208, "c": 8.219}, "sites": [["Ti", "4c", 0, 0.0482, 0.25], ["Ti", "8f", 0, 0.3743, 0.0508], ["Rh", "4c", 0, 0.745, 0.25], ["C", "4a", 0, 0, 0]]}}, "values": {"formation_energy_eV_per_atom": -0.761, "energy_above_hull_meV_per_atom": 58, "cohesive_energy_eV_per_atom": 6.18, "band_gap_eV": 0.0, "states_at_fermi_level_per_eV_per_atom": 1.01, "unenhanced_sommerfeld_coefficient_mJ_per_K2_per_mol_of_atoms": 2.38, "density_g_per_cm3": 6.23, "volume_Å3_per_atom": 13.79, "magnetic_order": "none", "dimensions_of_bonding": 3, "is_polar": false, "nearest_neighbours_Å": {"Ti–C": 2.11, "Ti–Rh": 2.63}, "neighbours": {"Ti1": "2 C at 2.12 Å (150° apart), 2 Rh at 2.64 Å and 10 Ti (4 at 2.95 and 6 at 3.03 Å)", "Ti2": "2 C at 2.11 Å (92° apart), 3 Rh (2 at 2.63 and 1 at 2.82 Å) and 10 Ti at 2.94 to 3.27 Å", "Rh": "8 Ti (4 at 2.63, 2 at 2.64 and 2 at 2.82 Å) and 2 Rh at 3.03 Å", "C": "6 Ti (4 at 2.11 and 2 at 2.12 Å) [CTi₆ octahedron]"}, "lowest_mixture_of_other_formulas": [{"formula": "Ti2Rh", "space_group": "I4/mmm", "share_of_atoms": 0.48, "formation_energy_eV_per_atom": -0.667, "structure_is_from": "the Materials Project"}, {"formula": "Ti6C5", "space_group": "C2/m", "share_of_atoms": 0.44, "formation_energy_eV_per_atom": -0.984, "structure_is_from": "Alexandria"}, {"formula": "TiRh", "space_group": "Cmcm", "share_of_atoms": 0.08, "formation_energy_eV_per_atom": -0.814, "structure_is_by_analogy": true}], "energy_above_that_mixture_meV_per_atom": 58}, "notes_on_the_results": {"notes": ["No lower state came from starting with parallel or opposed spins."]}, "run_times": {"relaxation_and_ground_state": ["The learned potential PET-MAD, first guess at the structure, which DFT may not use (10 atoms): 12 s on 4 vCPUs (AMD EPYC).", "r²SCAN single point, 15 runs (10 atoms): from 14 s (288 k-points, light settings) to 45 s (288 k-points, spin-polarised, light settings) on 4 vCPUs (AMD EPYC), summing to 8.3 min.", "r²SCAN single point, 4 runs (spin-polarised, light settings): from 12 s (10 atoms, 288 k-points) to 21 s (20 atoms, 144 k-points) on 16 vCPUs (AMD EPYC), summing to 61 s.", "r²SCAN relaxation (10 atoms, 288 k-points, 7 steps): 12 s on 16 vCPUs (AMD EPYC).", "r²SCAN single point with band energies (10 atoms, 432 k-points, bands at 273 k-points): 12 s on 16 vCPUs (AMD EPYC).", "Together these used 57 vCPU-minutes."]}}